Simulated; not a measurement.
{"formula": "CuInTe2", "space_group": "I-42d", "property": "orbital make-up of the electronic states", "method": {"name": "r²SCAN+rVV10, with Löwdin's projections of the states", "program": "our DFT code", "known_error": "In our tests on 61 crystals, our DFT code and VASP agreed within 0.05 eV on a centre and 1 point on a share nine times in ten, but another choice of orbitals often changes a share by 10 to 60% of itself, and typically moves a centre by 0.1 eV, or by 0.3 for an early metal's d and 0.7 for a metal's p."}, "notes": ["Our DFT code projects the states on free atoms' orbitals, made orthogonal by Löwdin's method, and our own script averages over energy, so counts and shares are approximate.", "A shell's centre is the mean energy of the middle 80% of its filled states, over all its element's atoms, and its marks are the means around their 10% and 90% points. Its count includes its share of the bonds, so a formally empty shell has one too.", "Energies are from the valence-band top, and states are counted down to −12 eV, or −17 for In 5s, In 5p, Te 5s and Te 5p. A shell may have gaps between its marks, so its centre is a mean and needn't be a level. Weight in a distant band can pull a mark far out, and the centre too.", "The shares of the highest filled and the lowest empty state are means over any states that are degenerate with them. Those within 0.3 eV can differ, since a flatter band nearby can outweigh that state.", "The rest of the states lies in shells that aren't named, such as most elements' outer s, or in no orbital, as between the atoms. Most metals' empty p shells aren't projected on, so their neighbours' counts and shares take in part of that weight.", "These states are calculated without spin–orbit coupling, which would split In 5p and Te 5p, and could mix or swap the make-up of the band edges.", "The remaining notes are on the crystal's structure and ground state.", "The ground state's two gaps alone don't show whether spin–orbit coupling has inverted the bands.", "r²SCAN+rVV10 puts Cu's and Ag's filled d levels too high, so such a compound's gap is typically 0.6 to 1.1 eV too narrow, and can close.", "With spin–orbit coupling a gap in r²SCAN+rVV10 is usually too narrow, unless the bands are inverted, so it needn't be nearer the real one than the gap without."], "caution": "Some of these results are doubtful; see the notes after them.", "values": {"filled_shells": {"Cu 3d": {"electrons_per_atom": 9.8, "centre_eV": -2.32, "lower_mark_eV": -3.5, "upper_mark_eV": -1.2}, "In 5s": {"electrons_per_atom": 1.2, "centre_eV": -6.45, "lower_mark_eV": -11.5, "upper_mark_eV": -3.1}, "In 5p": {"electrons_per_atom": 1.7, "centre_eV": null, "lower_mark_eV": null, "upper_mark_eV": -1.5}, "Te 5s": {"electrons_per_atom": 1.7, "centre_eV": -11.73, "lower_mark_eV": -12.4, "upper_mark_eV": -8.3}, "Te 5p": {"electrons_per_atom": 4.5, "centre_eV": -3.29, "lower_mark_eV": -5.7, "upper_mark_eV": -1.0}}, "shares_within_0.3_eV_of_the_valence_band_top_percent": {"Te 5p": 63, "Cu 3d": 31, "In 5p": 2, "Te 5s": 1, "the rest": 3}, "shares_within_0.3_eV_of_the_conduction_band_bottom_percent": {"In 5s": 32, "Te 5p": 28, "Te 5s": 20, "Cu 3d": 3, "the rest": 17}, "shares_of_the_highest_filled_state_percent": {"Te 5p": 66, "Cu 3d": 29, "Te 5s": 1, "In 5p": 1, "the rest": 3}, "shares_of_the_lowest_empty_state_percent": {"In 5s": 35, "Te 5s": 25, "Te 5p": 19, "the rest": 21}}, "structure": {"cell": {"a": 6.199, "c": 12.415}, "sites": [["Cu", "4a", 0, 0, 0], ["In", "4b", 0, 0, 0.5], ["Te", "8d", 0.2156, 0.25, 0.125]], "relaxed_in": "r²SCAN+rVV10", "starting_structure": "a measured one from the Crystallography Open Database"}, "ground_state": {"method": "r²SCAN+rVV10", "program": "our DFT code", "energy_above_hull_meV_per_atom": 0, "magnetic_order": "none"}, "notes_on_the_results": {"notes": ["Part of In 5p lies far down, among the s bands, which pull its lower mark down to −11.8 eV, and can pull its centre too, which comes out at −4.98 eV, so neither is given as a value.", "At the conduction-band bottom the band is so light that few k-points lie near it, so the shares within 0.3 eV of it may be off by 10 points."]}, "run_times": {"this_property": ["Our DFT code, r²SCAN+rVV10 single point with density of states (8 atoms, 6×6×6 k-mesh, 10×10×10 k-mesh for the density of states): 36 s on 16 vCPUs (Intel Xeon)."]}}